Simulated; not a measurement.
{"formula": "C14H18N4Se2", "space_group": "P-1", "property": "spin–orbit splittings at the band edges", "method": {"name": "r²SCAN with spin–orbit coupling", "program": "dft", "known_error": "In our tests on 11 semiconductors with no atom heavier than tellurium, r²SCAN's split-off energies were typically 5% under the measured ones (in Carrier and Wei, arXiv:cond-mat/0403409), while its gaps are usually too narrow, and its spin splittings have had only one test against measurement (Sakano et al., arXiv:1205.3005)."}, "notes": ["The bands, and so the gap, were made self-consistent with spin–orbit coupling, with no atom moved.", "The crystal has an inversion, which with time reversal keeps every level twofold, so no band's spins are split.", "Coordinates of k are in the reciprocal axes of the conventional cell.", "The remaining notes are on the crystal's structure and ground state.", "In a crystal of molecules, the gap in r²SCAN+rVV10 was typically 35 to 45% narrower than by G₀W₀ in our tests."], "caution": "The crystal's structure or ground state is in some doubt; see the notes after the results.", "structure": {"cell": {"a": 8.406, "b": 8.504, "c": 10.561, "alpha": 88.05, "beta": 72.48, "gamma": 86.99}, "sites": [["C", "2i", -0.0583, 0.2201, 0.0228], ["C", "2i", -0.0119, 0.4086, 0.8421], ["C", "2i", 0.1252, 0.6823, 0.061], ["C", "2i", 0.0847, 0.2121, 0.3902], ["C", "2i", 0.0534, 0.0219, 0.7028], ["C", "2i", 0.1107, 0.9558, 0.2969], ["C", "2i", 0.0774, 0.7806, 0.6159], ["C", "2i", 0.1861, 0.0748, 0.3459], ["C", "2i", 0.1102, 0.2209, 1.0082], ["C", "2i", 0.1547, 0.394, 0.8354], ["C", "2i", 0.3548, 0.5736, 0.1364], ["C", "2i", 0.399, 0.7903, 0.9637], ["C", "2i", 0.4056, 0.1756, 0.4211], ["C", "2i", 0.4531, 0.9258, 0.2943], ["H", "2i", 0.0518, 0.5134, 0.2266], ["H", "2i", 0.1368, 0.8515, 0.8992], ["H", "2i", 0.1311, 0.3106, 0.4283], ["H", "2i", 0.1111, 0.1146, 0.7396], ["H", "2i", 0.1777, 0.8463, 0.2613], ["H", "2i", 0.1611, 0.1485, 0.0749], ["H", "2i", 0.3238, 0.4518, 0.128], ["H", "2i", 0.3039, 0.6062, 0.2412], ["H", "2i", 0.351, 0.9114, 0.9884], ["H", "2i", 0.4101, 0.7724, 0.8592], ["H", "2i", 0.3315, 0.1765, 0.526], ["H", "2i", 0.3984, 0.2949, 0.3802], ["H", "2i", 0.4471, 0.9011, 0.1951], ["H", "2i", 0.4196, 0.82, 0.357], ["H", "2i", 0.4898, 0.5809, 0.108], ["H", "2i", 0.5224, 0.7757, 0.9773], ["H", "2i", 0.4185, 0.0488, 0.7142], ["H", "2i", 0.4641, 0.8539, 0.5871], ["N", "2i", 0.1511, 0.8928, 0.6589], ["N", "2i", 0.2908, 0.6772, 0.0496], ["N", "2i", 0.2201, 0.305, 0.915], ["N", "2i", 0.3462, 0.0623, 0.3482], ["Se", "2i", 0.2072, 0.5903, 0.5446], ["Se", "2i", 0.3266, 0.5077, 0.7073]], "relaxed_in": "r²SCAN+rVV10", "starting_structure": "a measured one from the Crystallography Open Database"}, "values": {"r²SCAN_gap_without_the_coupling_eV": 2.7, "r²SCAN_gap_with_the_coupling_eV": 2.7, "valence_top_at": "zone-boundary point k = (0.5, 0, 0)", "conduction_bottom_at": "zone-boundary point k = (0.5, 0, 0)", "valence_spin_splitting_meV": 0, "valence_spin_splitting_coefficient_α_eV_Å": 0, "conduction_spin_splitting_meV": 0, "conduction_spin_splitting_coefficient_α_eV_Å": 0}, "ground_state": {"method": "r²SCAN+rVV10", "program": "dft", "energy_above_hull_meV_per_atom": 187, "magnetic_order": "none"}, "notes_on_the_results": {"notes": ["Without the coupling, neither edge is a threefold level that lies clear of the other bands, so no split-off energy is given.", "The remaining notes are on the crystal's structure and ground state.", "The crystal's relaxation moved far from the starting structure.", "Its volume ends 6% smaller than in the measured structure from which it began. The calculation leaves out thermal and zero-point expansion."]}, "run_times": {"this_property": ["r²SCAN single point, 2 runs (76 atoms): 11 s (18 k-points) and 57 s (72 k-points) on 16 vCPUs.", "r²SCAN single point with band energies, 2 runs (76 atoms, 18 k-points): 19 s (bands at 24 k-points) and 37 s (bands at 68 k-points) on 16 vCPUs (AMD EPYC).", "r²SCAN+SOC single point with band energies (76 atoms, 18 k-points, with a search for the band edges over many further k-points): 29 s on 16 vCPUs (AMD EPYC).", "Together these used 41 vCPU-minutes."]}}